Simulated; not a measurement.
{"formula": "MoMnP2", "space_group": "P6_3/mmc", "property": "relaxed structure and formation energy", "method": {"name": "r²SCAN", "program": "dft", "known_error": "On magnetic metals in our tests, it missed measured formation enthalpies by 0.08 eV per atom and volumes by 2% on average. Its competing phases and elements may have used any of our builds. Put on one zero, their energies agreed within 0.13 meV per atom in nine of ten, but about one magnetic run in fifty ended in another state."}, "notes": ["A learned potential took the relaxation's first steps, and DFT finished it. No distortion of lower symmetry was looked for, except any that an order of spins or orbitals brings, so the crystal may be unstable against one.", "The hull is built from a list of measured and predicted phases of these elements, in the same method. Most of those were relaxed by a learned potential and then loosely by DFT, which in a few left the potential's cell as it was.", "In our tests the cohesive energies of 22 transition metals missed by 0.4 eV per atom on average, and a compound carries its elements' errors in proportion.", "The states at the Fermi level are averaged over about 0.1 eV.", "The formation energy is relative to bcc Mo, antiferromagnetic δ-Mn (lower in r²SCAN than its usual form) and black P (measured enthalpies usually start from red P or else from white P, which lies higher).", "Our list of phases has no other structure of this formula, so none was compared.", "r²SCAN can give a metal moments that are too large, or that the real one lacks, and can choose the wrong order."], "values": {"formation_energy_eV_per_atom": -0.631, "energy_above_hull_meV_per_atom": 3, "cohesive_energy_eV_per_atom": 4.54, "band_gap_eV": 0.0, "states_at_fermi_level_per_eV_per_atom": 0.44, "unenhanced_sommerfeld_coefficient_mJ_per_K2_per_mol_of_atoms": 1.03, "density_g_per_cm3": 6.34, "volume_Å3_per_atom": 13.95, "magnetic_order": "antiferromagnetic", "kind_of_order_is_decided_in_this_method": true, "net_moment_μB_per_formula_unit": 0.0, "dimensions_of_bonding": 3, "is_polar": false, "nearest_neighbours_Å": {"Mn–P": 2.38, "Mo–P": 2.46}, "neighbours": {"Mo": "6 P at 2.46 Å, 2 Mn at 3.03 Å and 6 Mo at 3.26 Å [MoP₆ trigonal prism]", "Mn": "6 P at 2.38 Å and 2 Mo at 3.03 Å [MnP₆ octahedron, angles 87 to 93°]", "P": "3 Mn at 2.38 Å and 3 Mo at 2.46 Å"}, "shortest_distances_of_other_pairs_Å": {"Mn–Mn": 3.26}, "lowest_mixture_of_other_formulas": [{"formula": "MnP", "space_group": "Pnma", "share_of_atoms": 0.5, "formation_energy_eV_per_atom": -0.558, "structure_is_from": "the Materials Project"}, {"formula": "MoP", "space_group": "P-6m2", "share_of_atoms": 0.5, "formation_energy_eV_per_atom": -0.709, "structure_is_from": "the Materials Project"}], "energy_above_that_mixture_meV_per_atom": 3}, "structure": {"cell": {"a": 3.261, "c": 12.113}, "sites": [["Mo", "2b", 0, 0, 0.25], ["Mn", "2a", 0, 0, 0], ["P", "4f", "1/3", "2/3", 0.1196]], "relaxed_in": "r²SCAN", "before_relaxation": {"source": "a calculated one from the Alexandria database", "space_group": "P6_3/mmc", "cell": {"a": 3.242, "c": 11.91}, "sites": [["Mo", "2b", 0, 0, 0.25], ["Mn", "2a", 0, 0, 0], ["P", "4f", "1/3", "2/3", 0.1154]]}}, "notes_on_the_results": {"notes": ["Through its 6 P, Mo shares faces with 2 Mn, edges with 6 Mo, and corners with 12 Mn. Through its 6 P, Mn shares faces with 2 Mo, edges with 6 Mn, and corners with 12 Mo.", "The relaxed crystal is itself among the listed phases, one built by analogy with a form of MoNiP₂."]}, "run_times": {"relaxation_and_ground_state": ["The learned potential PET-OMat, first guess at the structure, which DFT may not use (8 atoms): 7 s on 4 vCPUs (AMD EPYC).", "r²SCAN single point, 13 runs: from 6 s (8 atoms, 363 k-points, light settings) to 26 s (16 atoms, 242 k-points, spin-polarised, light settings) on 4 vCPUs (AMD EPYC), summing to 2.7 min.", "r²SCAN single point, 8 runs (spin-polarised): from 7 s (16 atoms, 150 k-points, light settings) to 25 s (32 atoms, 108 k-points, light settings) on 16 vCPUs (AMD EPYC), summing to 1.9 min.", "r²SCAN relaxation, 4 runs (spin-polarised): from 10 s (8 atoms, 432 k-points, 5 steps) to 55 s (32 atoms, 100 k-points, 8 steps) on 16 vCPUs (AMD EPYC), summing to 1.8 min.", "r²SCAN single point with band energies (8 atoms, 900 k-points, bands at 252 k-points, spin-polarised): 11 s on 16 vCPUs (AMD EPYC).", "Together these used 73 vCPU-minutes."]}}